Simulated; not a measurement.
{"formula": "EuZn2Sn2", "space_group": "P4/nmm", "property": "Mössbauer parameters", "of": {"nucleus": "151Eu"}, "method": {"name": "r²SCAN", "program": "dft", "known_error": "In our tests its isomer shifts missed 26 measured ones by 1.3 mm/s on average, of a range of 14."}, "notes": ["The parameters are for atoms at rest. Velocities are for the γ ray of 21.54 keV. The coupling is eQVzz, for the ground level's tabulated quadrupole moment Q of +903 mb (Stone, IAEA, INDC(NDS)-0833, 2021).", "The isomer shift is against EuF₃, from the density at the nucleus by a straight line that is fitted to the measured shifts of 26 sites. It spreads the shifts of Eu(II) about half as widely again as they are measured. For Eu(III) it has held only in oxides and a fluoride. Beside Cl and Br, r²SCAN left that ion partly divalent, and its shift 4 mm/s too low. We haven't compared this nucleus's calculated couplings with measured ones.", "Spin–orbit coupling is left out, which can move the gradients at and beside Eu and Sn. In our tests it moved some heavy elements' by next to nothing, and Bi's in Bi₂Se₃ by over half.", "The gradients are those of the magnetic state, whose order, uneven filling of the orbitals or slight distortion can give a site a gradient or an asymmetry that the structure's symmetry forbids.", "In a metal, Eu that is really trivalent or of intermediate valence can come out too nearly divalent, with a shift that is several mm/s too low.", "The remaining notes are on the crystal's structure and ground state.", "r²SCAN puts Eu's filled 4f levels too high, which narrows the gap of a compound of divalent Eu or closes it, and its volume can be 5% too small.", "r²SCAN can choose the wrong magnetic order in a metal."], "caution": "The crystal's structure or ground state is in some doubt; see the notes after the results.", "values": {"sites": {"Eu": {"isomer_shift_mm_per_s": -12.5, "quadrupole_coupling_mm_per_s": 4.66, "Vzz_1e21_V_per_m2": 3.71, "asymmetry": 0, "Vzz_axis": "along c"}}}, "structure": {"origin_choice": 2, "cell": {"a": 4.601, "c": 11.183}, "sites": [["Eu", "2c", 0.25, 0.25, 0.2449], ["Zn", "2a", 0.75, 0.25, 0], ["Zn", "2c", 0.25, 0.25, 0.637], ["Sn", "2b", 0.75, 0.25, 0.5], ["Sn", "2c", 0.25, 0.25, 0.8675]], "relaxed_in": "r²SCAN", "starting_structure": "a calculated one from the Materials Project"}, "ground_state": {"method": "r²SCAN", "program": "dft", "energy_above_hull_meV_per_atom": 13, "magnetic_order": "antiferromagnetic", "kind_of_order_is_decided_in_this_method": false}, "notes_on_the_results": {"notes": ["No hyperfine field is given, since in our tests at Eu and Gd its contact part was 3 to 8 times the whole measured field.", "The remaining notes are on the crystal's structure and ground state.", "The magnetic order is undecided, since the lowest states are too close to rank with confidence."]}, "run_times": {"this_property": ["r²SCAN single point with electric field gradients, 2 runs (20 atoms, spin-polarised): 46 s (256 k-points) and 60 s (392 k-points) on 16 vCPUs (AMD EPYC)."]}}